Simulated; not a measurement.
{"material": "amorphous Ti₀.₇Al₀.₃O₁.₃₅N₀.₃₄ on Si", "family": "amorphous insulators on silicon, germanium and other cubic channels", "design": {"channel": "Si", "host": "Ti", "guest": "Al", "share": 0.3, "nitrogen": 0.2}, "what": "one periodic stack of amorphous Ti₀.₇Al₀.₃O₁.₃₅N₀.₃₄ and Si(001), with two interfaces", "formula": "Al14Ti32N18O74Si88", "method": "A stack is periodic, with two abrupt interfaces on Si(001), and has no native oxide, interlayer, hydrogen or fixed charge. The insulator has just enough extra anions to take the electrons of the faces' cut bonds. The insulator was melted and quenched between the faces by the learned potential PET-MAD, with every mass set to 25 u, under restraints that keep the channel whole, its back bonds free of anions, the anions apart and the film unpolarised. Then r²SCAN relaxed it for up to about eight steps at one k-point, with the channel's inner planes held, and lined up the two sides by the potentials at their atoms. The insulator's edges are medians over 6 cells of the glass alone, which PET-MAD quenched and r²SCAN relaxed. They are from PBE0 with 1/ε∞ of exact exchange, in one snapshot of PET-MAD's zero-point and 300 K vibrations. The channel's edges are HSE06's at r²SCAN's lattice, with the valence edge raised as spin–orbit coupling raises r²SCAN's. The code is our DFT code, but for the channel's lattice and spin–orbit shift and the glass's ε∞, which are VASP's.", "check_against_measurements": {"summary": "This method failed its check, against internal photoemission from one group on 12 channels and photoemission from seven groups on silicon. Between channels, a change in the insulator's conduction edge over the channel's valence edge was 0.68 eV off (root mean square), where 0.5 was allowed and predicting no change gives 0.70. A change of insulator was 0.69 eV off for electrons, against 0.64, and 0.87 for holes, against 0.92. Without silica, both were about twice as far off as predicting no change. Against internal photoemission, the conduction edges of insulators other than silica lay 0.5 eV too low on silicon, on average, and 0.5 eV too high on germanium. Barriers for holes were 0.7 eV too high on average, and Al₂O₃'s and HfO₂'s on silicon 0.9 to 2.3 eV too high. Nine of the alloy channels weren't compared, SiGe among them. The channel's gap, which the barrier for electrons subtracts, is unchecked, as are the density, the permittivity and the bonds.", "properties": {}}, "caveats": ["The potential feels no long-range field, and it sets where the ions near the interface end up, and so the interface's dipole. Melting eight pairs again in r²SCAN moved their mean barriers by up to 0.7 eV, and the standard errors leave that out.", "A stack has a gap if r²SCAN gives it over 0.3 eV at its one k-point. The others are averaged in, and the mean is unsound if they are the majority.", "By our own rule, a cell is partly crystallised if its cations' strongest Bragg peak is over half a perfect crystal's. Glassy ones have 0.15 to 0.4 of it, and some lie between.", "The hybrid's gaps of these glasses can miss those of real films by about 2 eV either way. Silica's is 9.9 eV against a measured 8.9 (Afanas'ev and Stesmans, 2000)."], "against_photoemission": "This very pair wasn't compared. In the check's TiO₂ on Si, the barrier for holes is 1.13 eV above one group's measured value. Nitrogen moves the valence edge, and this design may miss by another amount.", "this_stack": {"electron_barrier_ev": null, "hole_barrier_ev": null, "r2scan_gap_at_one_k_point_ev": 0.012}, "mean_of_all_stacks": {"electron_barrier_ev": null, "hole_barrier_ev": null, "percent_with_a_gap": 0.0}, "partly_crystallised": false, "strongest_bragg_peak_of_the_cations": 0.18, "mean_atom_of_the_channel_faces": {"bonds_to_insulator_anions": 2.0, "bonds_to_insulator_cations": 0.062, "bonds_along_the_face": 0.0, "share_with_under_four_bonds": 0.0}, "largest_force_left_ev_angstrom": 0.075, "quench_ps": 13.8, "structure_from_learned_potential": {"lattice_angstrom": [[10.88, 0.0, 0.0], [0.0, 10.88, 0.0], [0.0, 0.0, 30.261]], "sites_fractional": [["Si", 0.0205, 0.0173, 0.4426], ["Si", 0.2256, 0.2257, 0.4568], ["Si", 0.9762, 0.4877, 0.4452], ["Si", 0.2678, 0.7802, 0.4529], ["Si", 0.4768, 0.9868, 0.4518], ["Si", 0.7753, 0.2701, 0.4545], ["Si", 0.5234, 0.5134, 0.4475], ["Si", 0.7246, 0.7226, 0.4421], ["Si", 0.1315, 0.3764, 0.4085], ["Si", 0.37, 0.1283, 0.4071], ["Si", 0.1336, 0.8762, 0.4012], ["Si", 0.3715, 0.6271, 0.4088], ["Si", 0.628, 0.3676, 0.4054], ["Si", 0.869, 0.125, 0.4055], ["Si", 0.6184, 0.8792, 0.4057], ["Si", 0.8721, 0.6237, 0.3983], ["Si", 0.0013, 0.252, 0.3615], ["Si", 0.2544, 0.0046, 0.3583], ["Si", 0.0025, 0.7523, 0.3586], ["Si", 0.2512, 0.5013, 0.3618], ["Si", 0.498, 0.2481, 0.3611], ["Si", 0.7474, 0.9992, 0.3605], ["Si", 0.4963, 0.7493, 0.3608], ["Si", 0.7465, 0.4939, 0.3576], ["Si", 0.125, 0.125, 0.3146], ["Si", 0.375, 0.375, 0.3146], ["Si", 0.125, 0.625, 0.3146], ["Si", 0.375, 0.875, 0.3146], ["Si", 0.625, 0.125, 0.3146], ["Si", 0.875, 0.375, 0.3146], ["Si", 0.625, 0.625, 0.3146], ["Si", 0.875, 0.875, 0.3146], ["Si", 0.0, 0.0, 0.2696], ["Si", 0.25, 0.25, 0.2696], ["Si", 0.0, 0.5, 0.2696], ["Si", 0.25, 0.75, 0.2696], ["Si", 0.5, 0.0, 0.2696], ["Si", 0.75, 0.25, 0.2696], ["Si", 0.5, 0.5, 0.2696], ["Si", 0.75, 0.75, 0.2696], ["Si", 0.125, 0.375, 0.2247], ["Si", 0.375, 0.125, 0.2247], ["Si", 0.125, 0.875, 0.2247], ["Si", 0.375, 0.625, 0.2247], ["Si", 0.625, 0.375, 0.2247], ["Si", 0.875, 0.125, 0.2247], ["Si", 0.625, 0.875, 0.2247], ["Si", 0.875, 0.625, 0.2247], ["Si", 0.0, 0.25, 0.1798], ["Si", 0.25, 0.0, 0.1798], ["Si", 0.0, 0.75, 0.1798], ["Si", 0.25, 0.5, 0.1798], ["Si", 0.5, 0.25, 0.1798], ["Si", 0.75, 0.0, 0.1798], ["Si", 0.5, 0.75, 0.1798], ["Si", 0.75, 0.5, 0.1798], ["Si", 0.125, 0.125, 0.1348], ["Si", 0.375, 0.375, 0.1348], ["Si", 0.125, 0.625, 0.1348], ["Si", 0.375, 0.875, 0.1348], ["Si", 0.625, 0.125, 0.1348], ["Si", 0.875, 0.375, 0.1348], ["Si", 0.625, 0.625, 0.1348], ["Si", 0.875, 0.875, 0.1348], ["Si", 0.0007, 0.9983, 0.0911], ["Si", 0.2496, 0.2552, 0.0877], ["Si", 0.9952, 0.5036, 0.0885], ["Si", 0.2478, 0.7503, 0.0888], ["Si", 0.5004, 0.9991, 0.0904], ["Si", 0.753, 0.2489, 0.09], ["Si", 0.4975, 0.496, 0.0876], ["Si", 0.7498, 0.7511, 0.0908], ["Si", 0.1097, 0.3739, 0.0425], ["Si", 0.389, 0.1316, 0.045], ["Si", 0.1193, 0.8752, 0.0441], ["Si", 0.3679, 0.6243, 0.0431], ["Si", 0.6305, 0.3677, 0.0434], ["Si", 0.8737, 0.1175, 0.0464], ["Si", 0.6245, 0.8731, 0.0463], ["Si", 0.8729, 0.634, 0.0434], ["Si", 0.0189, 0.2081, 0.9984], ["Si", 0.2423, 0.02, 0.0071], ["Si", 0.9549, 0.7966, 0.9975], ["Si", 0.235, 0.498, 0.9986], ["Si", 0.5486, 0.2113, 0.9955], ["Si", 0.748, 0.9963, 0.0004], ["Si", 0.5264, 0.7239, 0.002], ["Si", 0.7355, 0.5157, 0.001], ["Ti", 0.7093, 0.1003, 0.7379], ["Ti", 0.7672, 0.3436, 0.5615], ["O", 0.7729, 0.7294, 0.8938], ["Ti", 0.0101, 0.3505, 0.828], ["Ti", 0.4503, 0.1954, 0.7037], ["O", 0.4901, 0.0354, 0.8937], ["O", 0.4832, 0.4393, 0.4919], ["O", 0.767, 0.7211, 0.5773], ["O", 0.9302, 0.4283, 0.6829], ["Ti", 0.4745, 0.0511, 0.8305], ["N", 0.8481, 0.8975, 0.972], ["O", 0.537, 0.1527, 0.7559], ["O", 0.487, 0.7745, 0.9544], ["N", 0.6971, 0.671, 0.6723], ["O", 0.7588, 0.5063, 0.5457], ["Ti", 0.7198, 0.582, 0.6064], ["Ti", 0.7079, 0.2876, 0.829], ["O", 0.1376, 0.5207, 0.5974], ["Ti", 0.9836, 0.0671, 0.7355], ["Ti", 0.7696, 0.8406, 0.6973], ["Ti", 0.5323, 0.1182, 0.5527], ["O", 0.7755, 0.505, 0.7384], ["O", 0.0862, 0.6921, 0.7898], ["O", 0.5174, 0.5569, 0.726], ["O", 0.3329, 0.3895, 0.9874], ["O", 0.5268, 0.715, 0.8668], ["O", 0.7457, 0.1306, 0.8046], ["N", 0.9976, 0.7217, 0.5535], ["O", 0.4657, 0.7946, 0.6585], ["O", 0.1124, 0.1273, 0.4588], ["Al", 0.2653, 0.5196, 0.8172], ["O", 0.0277, 0.9686, 0.7823], ["O", 0.4842, 0.8457, 0.7498], ["Ti", 0.608, 0.1643, 0.9134], ["Ti", 0.0132, 0.8203, 0.8135], ["O", 0.0255, 0.9867, 0.6827], ["N", 0.3518, 0.318, 0.7346], ["Ti", 0.0048, 0.4419, 0.6256], ["Ti", 0.9152, 0.1578, 0.8927], ["O", 0.9838, 0.9417, 0.5824], ["Ti", 0.8802, 0.3597, 0.7383], ["O", 0.5829, 0.2844, 0.5655], ["O", 0.114, 0.1779, 0.7301], ["O", 0.3388, 0.6819, 0.8007], ["Al", 0.2373, 0.1326, 0.557], ["O", 0.8512, 0.994, 0.8779], ["O", 0.1843, 0.5745, 0.8659], ["N", 0.1662, 0.5537, 0.9509], ["Ti", 0.215, 0.2018, 0.8581], ["N", 0.6312, 0.0119, 0.6857], ["O", 0.6322, 0.0298, 0.5859], ["Ti", 0.8594, 0.6493, 0.5253], ["N", 0.184, 0.7502, 0.4993], ["O", 0.0366, 0.3924, 0.7586], ["O", 0.1962, 0.9888, 0.5366], ["O", 0.6307, 0.6578, 0.7995], ["Ti", 0.5189, 0.6418, 0.667], ["O", 0.7142, 0.4871, 0.8644], ["O", 0.1621, 0.3805, 0.6653], ["Al", 0.0671, 0.8229, 0.691], ["O", 0.6258, 0.6191, 0.4602], ["O", 0.8774, 0.3773, 0.4514], ["N", 0.7656, 0.2519, 0.8895], ["Al", 0.2649, 0.4652, 0.6285], ["Ti", 0.9318, 0.7821, 0.6064], ["Ti", 0.4795, 0.7785, 0.8083], ["O", 0.3696, 0.0543, 0.6904], ["O", 0.7605, 0.2525, 0.5081], ["O", 0.1395, 0.1207, 0.9926], ["Ti", 0.4454, 0.2963, 0.7961], ["O", 0.4057, 0.4407, 0.8181], ["Al", 0.2208, 0.6933, 0.7586], ["N", 0.9137, 0.7462, 0.7076], ["O", 0.8144, 0.8955, 0.642], ["N", 0.2714, 0.2485, 0.5106], ["O", 0.2579, 0.508, 0.5187], ["O", 0.6103, 0.9275, 0.8184], ["O", 0.627, 0.6156, 0.9908], ["O", 0.9655, 0.2038, 0.9478], ["Al", 0.435, 0.678, 0.9124], ["O", 0.0065, 0.7489, 0.9489], ["O", 0.1802, 0.3717, 0.824], ["O", 0.9794, 0.9428, 0.4867], ["Ti", 0.4761, 0.9255, 0.6969], ["Ti", 0.884, 0.8376, 0.9093], ["Al", 0.3752, 0.483, 0.7218], ["Ti", 0.1238, 0.6095, 0.5286], ["O", 0.0397, 0.8058, 0.874], ["N", 0.9895, 0.5505, 0.4965], ["O", 0.8498, 0.351, 0.8013], ["O", 0.8476, 0.1346, 0.6235], ["O", 0.7084, 0.4036, 0.6181], ["N", 0.3424, 0.1623, 0.8177], ["Ti", 0.1466, 0.6888, 0.9117], ["Ti", 0.3603, 0.389, 0.529], ["O", 0.313, 0.9644, 0.9643], ["O", 0.3555, 0.5431, 0.668], ["N", 0.0367, 0.188, 0.8491], ["N", 0.98, 0.4209, 0.8834], ["O", 0.9299, 0.3551, 0.5844], ["Ti", 0.1687, 0.3309, 0.7251], ["Ti", 0.8489, 0.5952, 0.6907], ["O", 0.2521, 0.3232, 0.9039], ["O", 0.4257, 0.5238, 0.9151], ["O", 0.2433, 0.5289, 0.7525], ["O", 0.8972, 0.5867, 0.6272], ["Al", 0.7219, 0.0316, 0.6323], ["Al", 0.5383, 0.3764, 0.613], ["Ti", 0.081, 0.88, 0.5282], ["O", 0.3781, 0.8787, 0.4648], ["O", 0.529, 0.0548, 0.4956], ["Al", 0.388, 0.3814, 0.9337], ["O", 0.8008, 0.759, 0.4866], ["O", 0.515, 0.291, 0.6619], ["O", 0.8497, 0.8039, 0.8158], ["Al", 0.8181, 0.4211, 0.9026], ["O", 0.2271, 0.0521, 0.8889], ["O", 0.383, 0.9075, 0.8364], ["Al", 0.6736, 0.6419, 0.8575], ["Ti", 0.3403, 0.9467, 0.9061], ["Ti", 0.9987, 0.0668, 0.6218], ["O", 0.2041, 0.7951, 0.717], ["O", 0.293, 0.7707, 0.9067], ["Al", 0.6336, 0.5275, 0.7659], ["O", 0.553, 0.2178, 0.8466], ["O", 0.6116, 0.3742, 0.7844], ["O", 0.5454, 0.5573, 0.6143], ["O", 0.7963, 0.4614, 0.9571], ["N", 0.7975, 0.9558, 0.7484], ["Al", 0.139, 0.4463, 0.9024], ["O", 0.3869, 0.1158, 0.5781], ["N", 0.852, 0.1924, 0.7246], ["N", 0.5101, 0.2682, 0.9431], ["Ti", 0.7722, 0.9558, 0.8133], ["N", 0.6543, 0.1003, 0.972], ["O", 0.0688, 0.7691, 0.6373], ["O", 0.3746, 0.3953, 0.5932], ["O", 0.1198, 0.1559, 0.5987]]}, "structure_after_r2scan": {"lattice_angstrom": [[10.88, 0.0, 0.0], [0.0, 10.88, 0.0], [0.0, 0.0, 30.261]], "sites_fractional": [["Si", 0.0222, 0.0182, 0.444], ["Si", 0.2281, 0.2252, 0.4565], ["Si", 0.9742, 0.4873, 0.4459], ["Si", 0.2696, 0.7814, 0.4529], ["Si", 0.4791, 0.986, 0.4514], ["Si", 0.7726, 0.2709, 0.454], ["Si", 0.5226, 0.5153, 0.4467], ["Si", 0.7247, 0.7228, 0.4417], ["Si", 0.1313, 0.3773, 0.409], ["Si", 0.3711, 0.1274, 0.4068], ["Si", 0.1327, 0.8766, 0.4019], ["Si", 0.3705, 0.6277, 0.4083], ["Si", 0.627, 0.3687, 0.405], ["Si", 0.869, 0.1243, 0.4063], ["Si", 0.6198, 0.8794, 0.4051], ["Si", 0.8724, 0.6237, 0.3984], ["Si", 0.0012, 0.2518, 0.3621], ["Si", 0.2538, 0.0038, 0.3586], ["Si", 0.0028, 0.7524, 0.3587], ["Si", 0.2506, 0.501, 0.3615], ["Si", 0.4981, 0.248, 0.3608], ["Si", 0.7485, 0.9997, 0.3603], ["Si", 0.4967, 0.7494, 0.3608], ["Si", 0.7468, 0.4941, 0.3578], ["Si", 0.125, 0.125, 0.3146], ["Si", 0.375, 0.375, 0.3146], ["Si", 0.125, 0.625, 0.3146], ["Si", 0.375, 0.875, 0.3146], ["Si", 0.625, 0.125, 0.3146], ["Si", 0.875, 0.375, 0.3146], ["Si", 0.625, 0.625, 0.3146], ["Si", 0.875, 0.875, 0.3146], ["Si", 0.0, 0.0, 0.2696], ["Si", 0.25, 0.25, 0.2696], ["Si", 0.0, 0.5, 0.2696], ["Si", 0.25, 0.75, 0.2696], ["Si", 0.5, 0.0, 0.2696], ["Si", 0.75, 0.25, 0.2696], ["Si", 0.5, 0.5, 0.2696], ["Si", 0.75, 0.75, 0.2696], ["Si", 0.125, 0.375, 0.2247], ["Si", 0.375, 0.125, 0.2247], ["Si", 0.125, 0.875, 0.2247], ["Si", 0.375, 0.625, 0.2247], ["Si", 0.625, 0.375, 0.2247], ["Si", 0.875, 0.125, 0.2247], ["Si", 0.625, 0.875, 0.2247], ["Si", 0.875, 0.625, 0.2247], ["Si", 0.0, 0.25, 0.1798], ["Si", 0.25, 0.0, 0.1798], ["Si", 0.0, 0.75, 0.1798], ["Si", 0.25, 0.5, 0.1798], ["Si", 0.5, 0.25, 0.1798], ["Si", 0.75, 0.0, 0.1798], ["Si", 0.5, 0.75, 0.1798], ["Si", 0.75, 0.5, 0.1798], ["Si", 0.125, 0.125, 0.1348], ["Si", 0.375, 0.375, 0.1348], ["Si", 0.125, 0.625, 0.1348], ["Si", 0.375, 0.875, 0.1348], ["Si", 0.625, 0.125, 0.1348], ["Si", 0.875, 0.375, 0.1348], ["Si", 0.625, 0.625, 0.1348], ["Si", 0.875, 0.875, 0.1348], ["Si", 0.0006, 0.9985, 0.0918], ["Si", 0.2507, 0.2546, 0.0881], ["Si", 0.9961, 0.5028, 0.0888], ["Si", 0.249, 0.7495, 0.0892], ["Si", 0.501, 0.9989, 0.0905], ["Si", 0.7534, 0.2494, 0.0901], ["Si", 0.4977, 0.4965, 0.0877], ["Si", 0.75, 0.7509, 0.0909], ["Si", 0.1124, 0.3741, 0.0427], ["Si", 0.3912, 0.1327, 0.045], ["Si", 0.1196, 0.8748, 0.0453], ["Si", 0.3701, 0.6264, 0.0426], ["Si", 0.6324, 0.37, 0.0433], ["Si", 0.8763, 0.119, 0.0466], ["Si", 0.6254, 0.8737, 0.0459], ["Si", 0.8746, 0.6343, 0.0437], ["Si", 0.0235, 0.2084, 0.9998], ["Si", 0.2416, 0.0201, 0.0096], ["Si", 0.9593, 0.7947, 0.9988], ["Si", 0.2412, 0.4955, 0.9995], ["Si", 0.5527, 0.2122, 0.9964], ["Si", 0.7535, 0.995, 0.0014], ["Si", 0.5287, 0.7256, 0.0015], ["Si", 0.7373, 0.5186, 0.001], ["Ti", 0.717, 0.0987, 0.7368], ["Ti", 0.7638, 0.3521, 0.5585], ["O", 0.7796, 0.725, 0.8945], ["Ti", 0.0168, 0.3467, 0.8287], ["Ti", 0.4533, 0.1982, 0.7016], ["O", 0.494, 0.0312, 0.8982], ["O", 0.4828, 0.4417, 0.4911], ["O", 0.7753, 0.7222, 0.5785], ["O", 0.9339, 0.4243, 0.6824], ["Ti", 0.4764, 0.0442, 0.8367], ["N", 0.8548, 0.8963, 0.9728], ["O", 0.5493, 0.166, 0.7509], ["O", 0.4896, 0.7766, 0.9533], ["N", 0.6992, 0.6696, 0.6719], ["O", 0.7581, 0.5112, 0.5427], ["Ti", 0.7189, 0.5875, 0.6086], ["Ti", 0.7138, 0.2924, 0.8306], ["O", 0.138, 0.5148, 0.5974], ["Ti", 0.9921, 0.0646, 0.7358], ["Ti", 0.7724, 0.837, 0.6972], ["Ti", 0.548, 0.1261, 0.5504], ["O", 0.7801, 0.5009, 0.7382], ["O", 0.0917, 0.6963, 0.7923], ["O", 0.521, 0.5548, 0.7266], ["O", 0.3406, 0.389, 0.9876], ["O", 0.5351, 0.7121, 0.8669], ["O", 0.7554, 0.1306, 0.8038], ["N", 0.0029, 0.7223, 0.554], ["O", 0.4675, 0.796, 0.6577], ["O", 0.113, 0.1293, 0.4594], ["Al", 0.2716, 0.5141, 0.818], ["O", 0.0321, 0.9724, 0.7841], ["O", 0.4962, 0.8443, 0.7498], ["Ti", 0.6167, 0.1626, 0.915], ["Ti", 0.0198, 0.8248, 0.816], ["O", 0.0364, 0.9796, 0.6844], ["N", 0.3546, 0.3167, 0.7347], ["Ti", 0.0032, 0.4376, 0.6241], ["Ti", 0.9208, 0.1562, 0.8946], ["O", 0.001, 0.9389, 0.5848], ["Ti", 0.8858, 0.3573, 0.7379], ["O", 0.5787, 0.2979, 0.5625], ["O", 0.1212, 0.1746, 0.7297], ["O", 0.3476, 0.6798, 0.8011], ["Al", 0.2525, 0.1298, 0.5564], ["O", 0.8559, 0.9948, 0.8806], ["O", 0.1907, 0.5713, 0.8661], ["N", 0.1727, 0.5508, 0.9512], ["Ti", 0.2216, 0.1971, 0.8598], ["N", 0.6435, 0.008, 0.6842], ["O", 0.6559, 0.0497, 0.5844], ["Ti", 0.8604, 0.6535, 0.5255], ["N", 0.1878, 0.7486, 0.4995], ["O", 0.0421, 0.3915, 0.7587], ["O", 0.2077, 0.9882, 0.5353], ["O", 0.6392, 0.6569, 0.7997], ["Ti", 0.5189, 0.6426, 0.6674], ["O", 0.723, 0.4828, 0.8636], ["O", 0.166, 0.377, 0.6662], ["Al", 0.074, 0.8153, 0.6918], ["O", 0.6244, 0.6209, 0.4595], ["O", 0.877, 0.3766, 0.4539], ["N", 0.7734, 0.253, 0.8905], ["Al", 0.2651, 0.464, 0.6296], ["Ti", 0.9419, 0.7792, 0.6077], ["Ti", 0.4875, 0.7764, 0.8083], ["O", 0.3805, 0.0513, 0.6898], ["O", 0.7493, 0.2488, 0.5069], ["O", 0.1427, 0.1202, 0.9913], ["Ti", 0.4529, 0.2899, 0.7953], ["O", 0.411, 0.4343, 0.817], ["Al", 0.2253, 0.6924, 0.7608], ["N", 0.9189, 0.7413, 0.707], ["O", 0.8216, 0.89, 0.6416], ["N", 0.2796, 0.2463, 0.5097], ["O", 0.2554, 0.5032, 0.5165], ["O", 0.6134, 0.9341, 0.8195], ["O", 0.6277, 0.6167, 0.9891], ["O", 0.9692, 0.2096, 0.949], ["Al", 0.4407, 0.6754, 0.9119], ["O", 0.0112, 0.7451, 0.9501], ["O", 0.1859, 0.3667, 0.8249], ["O", 0.9843, 0.9439, 0.4886], ["Ti", 0.4881, 0.924, 0.6963], ["Ti", 0.8883, 0.8362, 0.9104], ["Al", 0.3776, 0.4833, 0.7228], ["Ti", 0.1256, 0.6082, 0.5288], ["O", 0.0453, 0.8097, 0.8762], ["N", 0.9909, 0.5534, 0.4965], ["O", 0.8582, 0.3424, 0.8011], ["O", 0.8715, 0.1291, 0.6282], ["O", 0.7091, 0.407, 0.6161], ["N", 0.3508, 0.1605, 0.819], ["Ti", 0.1496, 0.6845, 0.9128], ["Ti", 0.3625, 0.3891, 0.5291], ["O", 0.3124, 0.9573, 0.9676], ["O", 0.3561, 0.5427, 0.6689], ["N", 0.0437, 0.1844, 0.851], ["N", 0.9864, 0.4203, 0.883], ["O", 0.9269, 0.3546, 0.5819], ["Ti", 0.1732, 0.3289, 0.7255], ["Ti", 0.8526, 0.592, 0.6898], ["O", 0.258, 0.3205, 0.9046], ["O", 0.4316, 0.521, 0.9138], ["O", 0.2468, 0.528, 0.7545], ["O", 0.9021, 0.5826, 0.6263], ["Al", 0.7399, 0.0312, 0.6319], ["Al", 0.538, 0.3823, 0.6118], ["Ti", 0.0894, 0.8806, 0.5289], ["O", 0.381, 0.8782, 0.465], ["O", 0.5357, 0.0548, 0.4943], ["Al", 0.3946, 0.3799, 0.934], ["O", 0.7997, 0.7607, 0.4864], ["O", 0.5162, 0.2959, 0.6603], ["O", 0.857, 0.8085, 0.8179], ["Al", 0.8256, 0.4208, 0.9037], ["O", 0.2371, 0.0477, 0.8904], ["O", 0.3895, 0.8999, 0.8382], ["Al", 0.6816, 0.6391, 0.8577], ["Ti", 0.3455, 0.9391, 0.9107], ["Ti", 0.0208, 0.0636, 0.6238], ["O", 0.21, 0.7915, 0.7186], ["O", 0.2967, 0.7656, 0.9073], ["Al", 0.639, 0.5269, 0.7657], ["O", 0.5663, 0.207, 0.846], ["O", 0.6188, 0.3763, 0.7868], ["O", 0.5442, 0.5591, 0.614], ["O", 0.8002, 0.4644, 0.9573], ["N", 0.8007, 0.9521, 0.749], ["Al", 0.1455, 0.4438, 0.9027], ["O", 0.4042, 0.1159, 0.5766], ["N", 0.8604, 0.1892, 0.724], ["N", 0.5176, 0.2676, 0.9432], ["Ti", 0.7768, 0.9608, 0.8134], ["N", 0.6606, 0.1022, 0.9733], ["O", 0.0789, 0.7604, 0.6383], ["O", 0.3733, 0.3977, 0.5931], ["O", 0.1392, 0.1554, 0.5994]]}, "definitions": "The barrier for holes is the channel's valence edge less the insulator's, and that for electrons is the insulator's conduction edge less the channel's. By our own rule, the glass's valence edge passes over one filled level for every 20 anions, which in oxides usually puts it 0.2 to 0.7 eV under the highest, and with nitrogen can put it further. Its conduction edge passes over up to as many empty levels that are spread over fewer than ten atoms.", "notes_on_the_results": {"why_null": "Most of this design's stacks have no gap, so charge can cross their interfaces and pin the line-up. The mean barriers are left null, as are those of each stack with no gap."}, "run_times": ["r²SCAN and HSE06 on the channel's crystal in our DFT code (8 atoms): 26 s on 16 vCPUs (Intel Xeon).", "melt, quench and vibrations of the glass with PET-MAD, 6 runs (110 atoms): 1,560 to 2,005 s each on 4 vCPUs (AMD EPYC).", "r²SCAN relaxation of the glass in our DFT code, 6 runs (110 atoms): 157 to 852 s each on 16 vCPUs (AMD EPYC).", "levels of the glass in our DFT code, once with HSE06 and twice with dielectric-dependent PBE0, 6 runs (110 atoms): 272 to 704 s each on 16 vCPUs (AMD EPYC, Intel Xeon).", "melt and quench of the insulator on the channel with PET-MAD, 10 runs (226 atoms): 1,155 to 1,613 s each on 16 vCPUs (AMD EPYC).", "r²SCAN relaxation of the stack in our DFT code, 10 runs (226 atoms): 199 to 655 s each on 16 vCPUs (AMD EPYC, Intel Xeon)."]}